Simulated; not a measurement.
{"formula": "Cr5Si3B", "space_group": "P6_3/mcm", "property": "orbital make-up of the electronic states", "method": {"name": "r²SCAN, with Löwdin's projections of the states", "program": "our DFT code", "known_error": "In our tests on 61 crystals, our DFT code and VASP agreed within 0.05 eV on a centre and 1 point on a share nine times in ten, but another choice of orbitals often changes a share by 10 to 60% of itself, and typically moves a centre by 0.1 eV, or by 0.3 for an early metal's d and 0.7 for a metal's p."}, "notes": ["Our DFT code projects the states on free atoms' orbitals, made orthogonal by Löwdin's method, and our own script averages over energy, so counts and shares are approximate.", "A shell's centre is the mean energy of the middle 80% of its filled states, over all its element's atoms, and its marks are the means around their 10% and 90% points. Its count includes its share of the bonds, so a formally empty shell has one too.", "Energies are from the Fermi level, and states are counted down to −17 eV. A shell may have gaps between its marks, so its centre is a mean and needn't be a level. Weight in a distant band can pull a mark far out, and the centre too.", "Densities of states are of both spins, and are converged to about 5%, except beside narrow peaks and in dips. Those at the Fermi level are averaged over about 0.1 eV, so beside a steep edge they take in its tail.", "The rest of the states lies in shells that aren't named, such as most elements' outer s, or in no orbital, as between the atoms. Most metals' empty p shells aren't projected on, so their neighbours' counts and shares take in part of that weight.", "The remaining notes are on the crystal's structure and ground state.", "r²SCAN puts the magnetic metals Cr, Fe and Co too low in energy beside many of their compounds, so one that has been made can seem unstable, most of all where that element is among its competing phases.", "r²SCAN can give a metal moments that are too large, or that the real one lacks, and can choose the wrong order."], "structure": {"cell": {"a": 6.981, "c": 4.711}, "sites": [["Cr", "4d", "1/3", "2/3", 0], ["Cr", "6g", 0.2469, 0, 0.25], ["Si", "6g", 0.5985, 0, 0.25], ["B", "2b", 0, 0, 0]], "relaxed_in": "r²SCAN", "starting_structure": "a calculated one from the Materials Project"}, "values": {"filled_shells": {"Cr 3d": {"electrons_per_atom": 5.3, "centre_eV": -2.57, "lower_mark_eV": -5.9, "upper_mark_eV": -0.6}, "Si 3p": {"electrons_per_atom": 2.8, "centre_eV": -4.54, "lower_mark_eV": -8.1, "upper_mark_eV": -2.4}, "B 2p": {"electrons_per_atom": 2.4, "centre_eV": -4.62, "lower_mark_eV": -8.7, "upper_mark_eV": -2.2}}, "states_at_the_fermi_level_per_eV_per_atom": 0.58, "mean_states_per_eV_per_atom_in_ranges_from_the_fermi_level": {"−1.5 to 0 eV": 0.63, "−0.3 to 0 eV": 0.53, "0 to 0.3 eV": 0.57, "0 to 1.5 eV": 0.83}, "shares_at_the_fermi_level_percent": {"Cr 3d": 93, "Si 3p": 3, "B 2p": 1, "the rest": 3}, "states_at_the_fermi_level_per_eV_per_atom_of_its_element": {"Cr 3d": 0.97, "Si 3p": 0.058, "B 2p": 0.065}}, "ground_state": {"method": "r²SCAN", "program": "our DFT code", "energy_above_hull_meV_per_atom": 35, "magnetic_order": "ferromagnetic"}, "notes_on_the_results": {"notes": ["Within 1.5 eV of the Fermi level the density of states, per eV and atom and averaged over about 0.1 eV, is highest (1.18) at +0.70 eV. Within 1.5 eV of the Fermi level it is lowest (0.49) at −0.15 eV."]}, "run_times": {"this_property": ["Our DFT code, r²SCAN single point with density of states (18 atoms, 288 k-points, 1,694-point k-mesh for the density of states, spin-polarised): 41 s on 16 vCPUs (AMD EPYC)."]}}